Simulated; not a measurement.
{"formula": "Hg2GeS4", "space_group": "I-42m", "property": "refractive index and optical absorption", "method": {"name": "r²SCAN+rVV10 by independent particles, moved to HSE06's gap, without excitons, local fields, phonons or spin–orbit coupling", "program": "dft", "known_error": "In our tests on 54 crystals with direct gaps over 1.2 eV, it missed the refractive index measured below the gap by 3% on average, while Abbe numbers were about a quarter too high, and absorption near the edge was often only half the measured."}, "notes": ["If p, d or f levels of Hg form a band edge, spin–orbit coupling mixes them, which can shrink the spread between polarisations.", "The onsets share the error of HSE06's gap. In our tests on 150 semiconductors to which it gave 1 to 4 eV, HSE06 missed the measured gap by 0.3 eV on average, and was up to about 1 eV too narrow in ionic ones.", "The remaining notes are on the crystal's structure and ground state.", "The gap in r²SCAN+rVV10 is typically 20 to 30% too narrow, by our tests."], "caution": "Some of these results are doubtful; see the notes after them.", "values": {"refractive_index_at_long_wavelengths": 2.54, "electronic_permittivity": 6.47, "refractive_index_at_589_nm": 2.88, "refractive_index_at_589_nm_by_polarisation": {"across c": 2.94, "along c": 2.75}, "birefringence_at_long_wavelengths": 0.054, "birefringence_at_589_nm": 0.191, "abbe_number": null, "onset_of_direct_absorption_at_1_per_μm_eV": 2.11, "onset_above_band_gap_eV": 0.03, "onset_of_direct_absorption_at_10_per_μm_eV": 3.06, "direct_absorption_at_589_nm_per_μm": 0.95, "efficiency_of_an_ideal_solar_cell_0.5_μm_thick_by_direct_absorption_percent": 19.7}, "structure": {"cell": {"a": 5.846, "c": 10.124}, "sites": [["Hg", "4d", 0, 0.5, 0.25], ["Ge", "2a", 0, 0, 0], ["S", "8i", 0.2377, 0.2377, 0.1028]], "relaxed_in": "r²SCAN+rVV10", "starting_structure": "a calculated one, made by putting other elements into a structure from the Materials Project or the Crystallography Open Database and relaxing it with the learned potential PET-OMat"}, "ground_state": {"method": "r²SCAN+rVV10", "program": "dft", "energy_above_hull_meV_per_atom": 15, "magnetic_order": "none"}, "notes_on_the_results": {"notes": ["Every transition is moved up by 0.63 eV, which makes the least direct gap 2.08 eV, as in HSE06. That is also its band gap.", "The transition across r²SCAN+rVV10's least direct gap, at Γ, is allowed: its Kane energy 2|p|²/m is 5.37 eV, as a mean over polarisations (8.1 across c and 0.00 along c). That is summed over the 2 transitions within about 0.03 eV of the lowest.", "Some polarisation reaches 1 per μm at 2.09 eV, and at 2.48 eV all of them do, a spread of 0.39 eV. By axis, it is first reached at 2.09 eV across c and 2.48 eV along c.", "Up to 9 eV, the mean ε₂, smoothed by 0.1 eV, has peaks of 7.5 at 3.8 eV, 7.7 at 4.6 eV and 7.6 at 8.0 eV.", "Light of 589 nm lies above the direct gap, so the index there is the real part of a complex one, which we haven't tested and which can change fast with the wavelength. The mean index rises by 0.1860 from 656 to 486 nm, for an Abbe number of 10.1, which doesn't count, since the crystal absorbs at or near those wavelengths.", "Sunlight (AM1.5G) offers 12.9 mA/cm² above the band gap of 2.08 eV, of which a film 500 nm thick on a mirror, with no reflection at its front, absorbs 12.0. With only the radiative loss of a perfect absorber with that gap, a film's efficiency would be 19.7%.", "The remaining notes are on the crystal's structure and ground state.", "Another structure of this formula, one built by analogy with a form of Hg₂GeSe₄, in space group I-4, lies 10 meV per atom below the crystal."]}, "run_times": {"this_property": ["HSE06 single point with band energies (7 atoms, 5×5×5 k-mesh, bands at 3 k-points): 20 s on 16 vCPUs (AMD EPYC).", "r²SCAN+rVV10 single point with independent-particle optics (7 atoms, 5×5×5 k-mesh, 72 bands, k·p interpolation between the k-points): 31 s on 4 vCPUs (Intel Xeon).", "r²SCAN+rVV10 single point with independent-particle optics (7 atoms, 5×5×5 k-mesh, 1 k-point for the optics, 12 empty bands): 24 s on 4 vCPUs (Intel Xeon).", "Together these used 9.0 vCPU-minutes."]}}